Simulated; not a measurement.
{"formula": "La3NbO7", "space_group": "Pnma", "property": "effective masses", "method": {"name": "r²SCAN without spin–orbit coupling or phonons, as the bare bands' conductivity masses, averaged over each edge's carriers at 300 K", "program": "The DFT code and BoltzTraP2 26.3.1", "known_error": "In our tests against HSE06 with spin–orbit coupling, r²SCAN's mean masses were 8% off for the electrons of 12 semiconductors and 13% off for the holes of nine, which were mostly too light."}, "notes": ["A carrier's mass is the harmonic mean over directions.", "The distance to the next band is the least at one k-point, among the states within 0.1 eV of the edge.", "The remaining notes are on the crystal's structure and ground state.", "In a wide-gap oxide of Ti, V, Nb, Ta, Mo or W, the gap in r²SCAN is typically 0 to 15% below the measured edge of absorption, by our tests."], "values": {"electron_mass_mₑ": 2.0, "electron_masses_by_direction_mₑ": {"along a": 0.81, "along b": 5.1, "along c": 10}, "electron_density_of_states_mass_mₑ": 3.7, "effective_density_of_conduction_states_at_300_K_per_cm3": 1.8e+20, "conduction_bottom_at": "Γ", "distance_to_the_next_conduction_band_eV": 0.0, "hole_mass_mₑ": 2.7, "hole_masses_by_direction_mₑ": {"along c": 1.4, "along b": 3.5, "along a": 8.3}, "hole_density_of_states_mass_mₑ": 3.7, "effective_density_of_valence_states_at_300_K_per_cm3": 1.8e+20, "valence_top_at": "Γ", "distance_to_the_next_valence_band_eV": 0.0}, "structure": {"cell": {"a": 7.763, "b": 11.172, "c": 7.681}, "sites": [["La", "4c", 0.0077, 0.25, 0.2191], ["La", "8d", 0.2491, 0.524, 0.0488], ["Nb", "4c", 0.506, 0.25, 0.752], ["O", "4c", 0.246, 0.25, 0.6804], ["O", "8d", 0.0332, 0.1291, 0.9472], ["O", "8d", 0.0399, 0.6189, 0.4108], ["O", "8d", 0.2534, 0.1187, 0.2745]], "relaxed_in": "r²SCAN", "starting_structure": "a measured one from the Crystallography Open Database"}, "ground_state": {"method": "r²SCAN", "program": "dft", "energy_above_hull_meV_per_atom": 0, "magnetic_order": "none"}, "run_times": {"this_property": ["r²SCAN single point with band energies, 6 runs (44 atoms, 18 k-points): from 20 s (bands at 24 k-points) to 2.5 min (bands at 320 k-points) on 16 vCPUs (AMD EPYC), summing to 8.4 min.", "r²SCAN single point with band energies (44 atoms, 18 k-points, bands at 1 k-point): 27 s on 4 vCPUs (AMD EPYC).", "BoltzTraP2, band interpolation and Boltzmann transport (44 atoms, 13 bands, 410 irreducible k-points): 17 s on 4 vCPUs (AMD EPYC).", "Together these used 2.3 vCPU-hours."]}}